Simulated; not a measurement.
{"formula": "CoCrO4·H2O", "space_group": "C2/c", "property": "relaxed structure and formation energy", "method": {"name": "r²SCAN+U (U = 2.3 eV on Co and 1 eV on Cr)", "program": "dft", "known_error": "On oxides and halides with a U in our tests, it missed measured formation enthalpies by 0.03 eV per atom and volumes by 1% on average. Its competing phases and elements may have used any of our builds. Put on one zero, their energies agreed within 0.13 meV per atom in nine of ten, but about one magnetic run in fifty ended in another state."}, "notes": ["The hull is built from a list of measured and predicted phases of these elements, in the same method. Most of those were relaxed by a learned potential and then loosely by DFT, which in a few left the potential's cell as it was.", "The energies of the metals with a U, and of O₂, F₂ and Cl₂, each have a shift that is fitted to measured formation enthalpies.", "The formation energy leaves out zero-point energy, which matters with so much hydrogen.", "A label such as O1 counts that element's sites, in the structure's order.", "The formation energy is relative to Co's fitted energy, Cr's fitted energy, O₂'s fitted energy and H₂ molecules.", "Our list of phases has no other structure of this formula, so none was compared.", "In our tests on oxides, the gap in r²SCAN with a U missed measured ones by 0.5 eV on average, and was about as often too wide as too narrow.", "r²SCAN+U can choose the wrong magnetic order, or give one to a crystal that really has none."], "caution": "Some of these results are doubtful; see the notes after them.", "structure": {"cell": {"a": 7.005, "b": 8.125, "c": 7.745, "beta": 117.97}, "sites": [["Co", "4a", 0, 0, 0], ["Cr", "4e", 0, 0.332, 0.25], ["O", "4e", 0, 0.869, 0.25], ["O", "8f", 0.1107, 0.2149, 0.1462], ["O", "8f", 0.1895, 0.4461, 0.4152], ["H", "8f", 0.1279, 0.2033, 0.7996]], "relaxed_in": "r²SCAN+U (U = 2.3 eV on Co and 1 eV on Cr)", "before_relaxation": {"source": "a calculated one from the Open Quantum Materials Database", "space_group": "C2/c", "cell": {"a": 6.923, "b": 7.826, "c": 7.436, "beta": 117.42}, "sites": [["Co", "4a", 0, 0, 0], ["Cr", "4e", 0, 0.3433, 0.25], ["O", "4e", 0, 0.8626, 0.25], ["O", "8f", 0.1213, 0.2178, 0.1502], ["O", "8f", 0.1868, 0.4612, 0.4297], ["H", "8f", 0.1325, 0.2124, 0.8021]]}}, "values": {"formation_energy_eV_per_atom": -1.426, "energy_above_hull_meV_per_atom": 0, "band_gap_eV": 1.93, "gap_is_direct": false, "least_direct_gap_eV": 2.11, "density_g_per_cm3": 3.29, "volume_Å3_per_atom": 10.81, "magnetic_order": "antiferromagnetic", "kind_of_order_is_decided_in_this_method": true, "net_moment_μB_per_formula_unit": 0.0, "dimensions_of_bonding": 3, "is_polar": false, "nearest_neighbours_Å": {"O–H": 0.99, "Cr–O": 1.63, "Co–O": 2.0}, "neighbours": {"Co": "6 O (2 at 2.00, 2 at 2.03 and 2 at 2.21 Å) [CoO₆ octahedron, uneven bonds, angles 85 to 95°]", "Cr": "4 O (2 at 1.63 and 2 at 1.65 Å) [CrO₄ tetrahedron]", "O1": "2 H at 0.99 Å (107° apart) and 2 Co at 2.21 Å (Co–O–Co 122°)", "O2": "1 Cr at 1.65 Å and 1 Co at 2.03 Å (Cr–O–Co 129°)", "O3": "1 Cr at 1.63 Å and 1 Co at 2.00 Å (Cr–O–Co 138°)", "H": "1 O at 0.99 Å, facing 1 O at 1.80 Å (O–H···O 161°)"}, "shortest_distances_of_other_pairs_Å": {"Co–Cr": 3.32, "Co–Co": 3.87}, "lowest_mixture_of_other_formulas": [{"formula": "CoCrO4", "space_group": "Cmcm", "share_of_atoms": 0.667, "formation_energy_eV_per_atom": -1.587, "structure_is_from": "the Materials Project"}, {"formula": "H2O", "space_group": "Cmc2_1", "share_of_atoms": 0.333, "formation_energy_eV_per_atom": -1.094, "structure_is_from": "the Materials Project"}], "energy_above_that_mixture_meV_per_atom": -3}, "notes_on_the_results": {"notes": ["DFT reaches this structure both by itself and after a learned potential has taken the relaxation's first steps. No distortion of lower symmetry was looked for, except any that an order of spins or orbitals brings, so the crystal may be unstable against one.", "Through its 6 O, Co shares corners with 2 Co (Co–O–Co 122°) and 4 Cr. Through its 4 O, Cr shares corners with 4 Co.", "Occupations of the d shells' natural orbitals, out of 1 for each spin, with U = 2.3 eV on Co and 1 eV on Cr: Co, majority 1.00, 0.99 × 3, 0.96 and minority 0.99, 0.98, 0.14, 0.09, 0.05; Cr, 0.45 × 2, 0.44, 0.43, 0.40 in both spins.", "The electrons with a U may settle in several states, and this is the lowest that a search found in this cell.", "The band gap is indirect, from Γ to the zone-boundary point k = (0, 1, 0). The least direct gap lies at the zone-boundary point k = (0.5, 0.5, 0). Here k is in the reciprocal axes of the conventional cell."]}, "run_times": {"relaxation_and_ground_state": ["The learned potential PET-OMat, first guess at the structure, which DFT may not use (18 atoms): 14 s on 4 vCPUs (AMD EPYC).", "r²SCAN+U single point, 11 runs (18 atoms): from 8 s (48 k-points, light settings) to 23 s (48 k-points, spin-polarised) on 4 vCPUs, summing to 2.7 min.", "r²SCAN+U single point, 10 runs: from 10 s (36 atoms, 24 k-points, spin-polarised, light settings) to 44 s (18 atoms, 243 k-points, spin-polarised) on 16 vCPUs (Intel Xeon), summing to 3.3 min.", "r²SCAN+U search for the lowest filling of the orbitals, 3 runs (18 atoms, 18 k-points, spin-polarised, light settings): 15 s to 6.3 min each on 4 vCPUs, summing to 9.6 min.", "r²SCAN+U relaxation, 5 runs (18 atoms): from 12 s (48 k-points, 8 steps) to 61 s (243 k-points, spin-polarised, 5 steps) on 16 vCPUs, summing to 1.9 min.", "r²SCAN+U single point with band energies, 2 runs (18 atoms, 243 k-points, spin-polarised): 25 s (bands at 30 k-points) and 46 s (bands at 149 k-points) on 16 vCPUs (Intel Xeon).", "Together these used 2.5 vCPU-hours."]}}